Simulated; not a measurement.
{"formula": "YRh2Si2", "space_group": "I4/mmm", "property": "orbital make-up of the electronic states", "method": {"name": "r²SCAN, with Löwdin's projections of the states", "program": "our DFT code", "known_error": "In our tests on 61 crystals, our DFT code and VASP agreed within 0.05 eV on a centre and 1 point on a share nine times in ten, but another choice of orbitals often changes a share by 10 to 60% of itself, and typically moves a centre by 0.1 eV, or by 0.3 for an early metal's d and 0.7 for a metal's p."}, "notes": ["Our DFT code projects the states on free atoms' orbitals, made orthogonal by Löwdin's method, and our own script averages over energy, so counts and shares are approximate.", "A shell's centre is the mean energy of the middle 80% of its filled states, over all its element's atoms, and its marks are the means around their 10% and 90% points. Its count includes its share of the bonds, so a formally empty shell has one too.", "Energies are from the Fermi level, and states are counted down to −12 eV, or −17 for Y 4d and Si 3p. A shell may have gaps between its marks, so its centre is a mean and needn't be a level. Weight in a distant band can pull a mark far out, and the centre too.", "Densities of states are of both spins, and are converged to about 5%, except beside narrow peaks and in dips. Those at the Fermi level are averaged over about 0.1 eV, so beside a steep edge they take in its tail.", "The rest of the states lies in shells that aren't named, such as most elements' outer s, or in no orbital, as between the atoms. Most metals' empty p shells aren't projected on, so their neighbours' counts and shares take in part of that weight.", "The d shell of Y is wide enough to take in part of the neighbours' states, so its weight in the filled states and at the Fermi level can be too high."], "structure": {"cell": {"a": 4.041, "c": 9.949}, "sites": [["Y", "2a", 0, 0, 0], ["Rh", "4d", 0, 0.5, 0.25], ["Si", "4e", 0, 0, 0.3773]], "relaxed_in": "r²SCAN", "starting_structure": "a calculated one from the Materials Project"}, "values": {"filled_shells": {"Y 4d": {"electrons_per_atom": 2.1, "centre_eV": -2.94, "lower_mark_eV": -8.0, "upper_mark_eV": -0.4}, "Rh 4d": {"electrons_per_atom": 8.4, "centre_eV": -3.48, "lower_mark_eV": -5.7, "upper_mark_eV": -1.7}, "Si 3p": {"electrons_per_atom": 2.8, "centre_eV": -4.05, "lower_mark_eV": -6.6, "upper_mark_eV": -1.2}}, "states_at_the_fermi_level_per_eV_per_atom": 0.45, "mean_states_per_eV_per_atom_in_ranges_from_the_fermi_level": {"−1.5 to 0 eV": 0.42, "−0.3 to 0 eV": 0.38, "0 to 0.3 eV": 0.42, "0 to 1.5 eV": 0.48}, "shares_at_the_fermi_level_percent": {"Rh 4d": 37, "Y 4d": 31, "Si 3p": 23, "the rest": 9}, "states_at_the_fermi_level_per_eV_per_atom_of_its_element": {"Y 4d": 0.69, "Rh 4d": 0.41, "Si 3p": 0.25}}, "ground_state": {"method": "r²SCAN", "program": "our DFT code", "energy_above_hull_meV_per_atom": 0, "magnetic_order": "none"}, "notes_on_the_results": {"notes": ["Within 1.5 eV of the Fermi level the density of states, per eV and atom and averaged over about 0.1 eV, is highest (0.66) at +0.85 eV. Within 1.5 eV of the Fermi level it is lowest (0.32) at −0.30 eV."]}, "run_times": {"this_property": ["Our DFT code, r²SCAN single point with density of states (5 atoms, 10×10×10 k-mesh, 18×18×18 k-mesh for the density of states): 34 s on 4 vCPUs (Intel Xeon)."]}}